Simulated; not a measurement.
{"formula": "Ca3C3Se", "space_group": "P-6m2", "property": "effective masses", "method": {"name": "r²SCAN without spin–orbit coupling or phonons, as the bare bands' conductivity masses, averaged over each edge's carriers at 300 K", "program": "The DFT code and BoltzTraP2 26.3.1", "known_error": "In our tests against HSE06 with spin–orbit coupling, r²SCAN's mean masses were 8% off for the electrons of 12 semiconductors and 13% off for the holes of nine, which were mostly too light."}, "notes": ["A carrier's mass is the harmonic mean over directions.", "The distance to the next band is the least at one k-point, among the states within 0.1 eV of the edge.", "Spin–orbit coupling splits a degenerate valence top, and can make the holes' density-of-states mass lighter.", "The remaining notes are on the crystal's structure and ground state.", "The gap in r²SCAN is typically 20 to 30% too narrow, by our tests."], "structure": {"cell": {"a": 4.076, "c": 9.236}, "sites": [["Ca", "1a", 0, 0, 0], ["Ca", "2h", "1/3", "2/3", 0.3053], ["C", "1e", "2/3", "1/3", 0], ["C", "2i", "2/3", "1/3", 0.1439], ["Se", "1b", 0, 0, 0.5]], "relaxed_in": "r²SCAN", "starting_structure": "a calculated one from the Open Quantum Materials Database"}, "values": {"electron_mass_mₑ": 1.3, "electron_masses_by_direction_mₑ": {"in the ab plane": 2.9, "along c": 0.6}, "electron_density_of_states_mass_mₑ": 3.9, "effective_density_of_conduction_states_at_300_K_per_cm3": 2e+20, "conduction_bottom_at": "M", "distance_to_the_next_conduction_band_eV": 0.83, "hole_mass_mₑ": 0.84, "hole_masses_by_direction_mₑ": {"in the ab plane": 0.83, "along c": 0.88}, "hole_density_of_states_mass_mₑ": 1.3, "effective_density_of_valence_states_at_300_K_per_cm3": 3.5e+19, "valence_top_at": "A", "distance_to_the_next_valence_band_eV": 0.0}, "ground_state": {"method": "r²SCAN", "program": "dft", "energy_above_hull_meV_per_atom": 95, "magnetic_order": "none"}, "notes_on_the_results": {"notes": ["Two bands meet at the valence top."]}, "run_times": {"this_property": ["r²SCAN single point with band energies, 3 runs (7 atoms, 108 k-points): from 12 s (bands at 42 k-points) to 24 s (bands at 243 k-points) on 4 vCPUs (AMD EPYC), summing to 60 s.", "r²SCAN single point with band energies, 2 runs (7 atoms, 108 k-points, bands at 320 k-points): 9 to 16 s each on 16 vCPUs (AMD EPYC).", "BoltzTraP2, band interpolation and Boltzmann transport (7 atoms, 3 bands, 437 irreducible k-points): 6 s on 4 vCPUs (Intel Xeon).", "Together these used 11 vCPU-minutes."]}}